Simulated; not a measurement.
{"formula": "Li2La3Pb4", "space_group": "C2/m", "property": "electric field gradients and quadrupole couplings", "method": {"name": "r²SCAN", "program": "dft", "known_error": "In our tests on 74 crystals, 83 quadrupole couplings of various elements lay typically 10% from the measured ones, and within 25% four times in five, though small ones can be far off."}, "notes": ["The gradients are for atoms at rest. Vzz is the tensor's principal value of largest size. A coupling is the size of eQVzz/h, for the isotope's tabulated quadrupole moment Q (Stone, IAEA, INDC(NDS)-0833, 2021). A site's number counts its element's sites in the structure's order.", "Spin–orbit coupling is left out, which can move the gradients at and beside Pb. In our tests it moved some heavy elements' by next to nothing, and Bi's in Bi₂Se₃ by over half.", "We haven't compared a gradient at Pb1 and Pb2 with measurement, so the known error doesn't cover it."], "caution": "Some of these results are doubtful; see the notes after them.", "structure": {"cell": {"a": 12.098, "b": 4.787, "c": 9.266, "beta": 106.92}, "sites": [["Li", "4i", 0.3138, 0, 0.6343], ["La", "2a", 0, 0, 0], ["La", "4i", 0.3692, 0, 0.3122], ["Pb", "4i", 0.0791, 0, 0.3895], ["Pb", "4i", 0.2966, 0, 0.9255]], "relaxed_in": "r²SCAN", "starting_structure": "a calculated one from the Open Quantum Materials Database"}, "values": {"sites": {"Li": {"Vzz_1e21_V_per_m2": 0.05, "asymmetry": 0.23, "isotope": "7Li", "quadrupole_coupling_size_MHz": 0.051, "highest_NQR_line_MHz": 0.026}, "La1": {"Vzz_1e21_V_per_m2": -1.1, "asymmetry": 0.62, "Vzz_axis": "at 64° to its shortest bond (to Pb)", "isotope": "139La", "quadrupole_coupling_size_MHz": 5.5, "highest_NQR_line_MHz": 1.13}, "La2": {"Vzz_1e21_V_per_m2": 4.81, "asymmetry": 0.09, "Vzz_axis": "at 33° to its shortest bond (to Li)", "isotope": "139La", "quadrupole_coupling_size_MHz": 24.0, "highest_NQR_line_MHz": 5.13}, "Pb1": {"Vzz_1e21_V_per_m2": 48.8, "asymmetry": 0.21}, "Pb2": {"Vzz_1e21_V_per_m2": -51.3, "asymmetry": 0.1}}}, "ground_state": {"method": "r²SCAN", "program": "dft", "energy_above_hull_meV_per_atom": 17, "magnetic_order": "none"}, "notes_on_the_results": {"notes": ["At Li, Pb1 and Pb2, a coarser mesh of k-points may change the gradient by up to a quarter, or by 0.04 × 10²¹ V/m² where it is small."]}, "run_times": {"this_property": ["r²SCAN single point with electric field gradients, 2 runs (9 atoms): 24 s (768 k-points) and 42 s (1,600 k-points) on 16 vCPUs (Intel Xeon)."]}}